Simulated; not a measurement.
{"formula": "Ca2YSbO6", "space_group": "Pc", "property": "Mössbauer parameters", "of": {"nucleus": "121Sb"}, "method": {"name": "r²SCAN", "program": "dft", "known_error": "In our tests its isomer shifts missed 16 measured ones by 0.5 mm/s on average, and its quadrupole couplings missed 83 measured ones of various elements, three of them Sb's, by 10% in the median."}, "notes": ["The parameters are for atoms at rest. Velocities are for the γ ray of 37.13 keV. The coupling is eQVzz, for the ground level's tabulated quadrupole moment Q of −543 mb (Stone, IAEA, INDC(NDS)-0833, 2021).", "The isomer shift is against InSb, from the density at the nucleus by a straight line that is fitted to the measured shifts of 16 sites. In our tests that line put InSb itself at +0.47 mm/s, and not at zero. How well it ranks similar crystals hasn't been tested.", "Spin–orbit coupling is left out, which can move the gradients at and beside Sb. In our tests it moved some heavy elements' by next to nothing, and Bi's in Bi₂Se₃ by over half.", "The remaining notes are on the crystal's structure and ground state.", "The gap in r²SCAN is typically 20 to 30% too narrow, by our tests."], "values": {"sites": {"Sb": {"isomer_shift_mm_per_s": 8.26, "quadrupole_coupling_mm_per_s": 1.61, "Vzz_1e21_V_per_m2": -3.67, "asymmetry": 0.5, "Vzz_axis": "towards a neighbouring O"}}}, "structure": {"cell": {"a": 5.541, "b": 5.836, "c": 9.735, "beta": 124.14}, "sites": [["Ca", "2a", 0, 0.198, 0], ["Ca", "2a", 0.2304, 0.245, 0.7466], ["Y", "2a", 0.4531, 0.3133, 0.4886], ["Sb", "2a", 0.7325, 0.2456, 0.2478], ["O", "2a", 0.0873, 0.0751, 0.3083], ["O", "2a", 0.393, 0.4288, 0.1975], ["O", "2a", 0.5012, 0.046, 0.6716], ["O", "2a", 0.6217, 0.318, 0.0194], ["O", "2a", 0.8208, 0.1857, 0.4749], ["O", "2a", 0.9948, 0.4793, 0.8285]], "relaxed_in": "r²SCAN", "starting_structure": "a guess, made by putting other elements into another crystal's structure, and relaxing or resizing it with learned potentials"}, "ground_state": {"method": "r²SCAN", "program": "dft", "energy_above_hull_meV_per_atom": 13, "magnetic_order": "none"}, "notes_on_the_results": {"notes": ["By Löwdin's projections, Sb's valence shell holds 0.96 s and 1.80 p electrons, of which the p orbital along the axis of Vzz holds 0.60 electrons, and the two across it 0.60 each on average. These counts move charge from anions to cations, so they compare only between sites with like neighbours, and to about 0.03 electron. In our tests an imbalance of under 0.2 electron followed the gradient poorly. In a few test crystals an s electron was worth about −19 mm/s of shift, and a p electron +1.", "The remaining notes are on the crystal's structure and ground state.", "The crystal lies 13 meV per atom above another structure of this formula, one from our own calculations in space group P2_1/c."]}, "run_times": {"this_property": ["r²SCAN single point with electric field gradients (20 atoms, 150 k-points): 13 s on 16 vCPUs (AMD EPYC).", "r²SCAN single point (20 atoms, 150 k-points): 22 s on 16 vCPUs (AMD EPYC).", "Together these used 9.3 vCPU-minutes."]}}